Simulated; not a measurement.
{"formula": "Lu2Mo4O15", "space_group": "P2_1/c", "property": "effective masses", "method": {"name": "r²SCAN without spin–orbit coupling or phonons, as the bare bands' conductivity masses, averaged over each edge's carriers at 300 K", "program": "The DFT code and BoltzTraP2 26.3.1"}, "notes": ["A carrier's mass is the harmonic mean over directions.", "The distance to the next band is the least at one k-point, among the states within 0.1 eV of the edge.", "A density-of-states mass gives the effective density of states at 300 K, and can lie under the conductivity mass where a band isn't parabolic.", "r²SCAN puts lutetium's filled 4f level too high, so it may form the valence top here or mix into it, where a real crystal's doesn't.", "Coordinates of k are in the reciprocal axes of the conventional cell.", "The remaining notes are on the crystal's structure and ground state.", "In a wide-gap oxide of Ti, V, Nb, Ta, Mo or W, the gap in r²SCAN is typically 0 to 15% below the measured edge of absorption, by our tests."], "caution": "Some of these results are doubtful; see the notes after them.", "structure": {"cell": {"a": 6.743, "b": 9.487, "c": 10.467, "beta": 105}, "sites": [["Lu", "4e", 0.2894, 0.0225, 0.7249], ["Mo", "4e", 0.1196, 0.0969, 0.1568], ["Mo", "4e", 0.4211, 0.7432, 0.9902], ["O", "2a", 0, 0, 0], ["O", "4e", 0.0493, 0.0295, 0.2944], ["O", "4e", 0.1125, 0.2198, 0.6472], ["O", "4e", 0.256, 0.6353, 0.3825], ["O", "4e", 0.2808, 0.6524, 0.0845], ["O", "4e", 0.3793, 0.0559, 0.1835], ["O", "4e", 0.3779, 0.1657, 0.8993], ["O", "4e", 0.475, 0.1242, 0.603]], "relaxed_in": "r²SCAN", "starting_structure": "a calculated one from the Materials Project"}, "values": {"electron_mass_mₑ": 4.5, "electron_masses_by_direction_mₑ": {"at 9° from the normal to the ab plane": 3.1, "along b": 4.3, "at 9° from a": 8.6}, "electron_density_of_states_mass_mₑ": 3.4, "effective_density_of_conduction_states_at_300_K_per_cm3": 1.6e+20, "conduction_bottom_at": "Γ", "distance_to_the_next_conduction_band_eV": 0.03, "hole_mass_mₑ": 15, "hole_masses_by_direction_mₑ": {"along a": 6.9, "along b": 24, "normal to the ab plane": 49}, "hole_density_of_states_mass_mₑ": 16, "effective_density_of_valence_states_at_300_K_per_cm3": 1.7e+21, "valence_top_at": "zone-boundary point k = (0.5, 0, −0.5)", "distance_to_the_next_valence_band_eV": 0.0}, "ground_state": {"method": "r²SCAN", "program": "dft", "energy_above_hull_meV_per_atom": 0, "magnetic_order": "none"}, "notes_on_the_results": {"notes": ["Two bands meet at the valence top.", "HSE06 puts the valence top at zone-boundary point k = (0.5, 0, 0), so the holes' masses may differ from these."], "on_the_method": {"known_error": "We have no test on bands as narrow as its electrons' and holes', whose masses depend strongly on the functional, and whose real carriers often hop as small polarons."}}, "run_times": {"this_property": ["r²SCAN single point with band energies, 6 runs (42 atoms, 20 k-points): from 13 s (bands at 1 k-point) to 5.0 min (bands at 320 k-points) on 16 vCPUs, summing to 9.7 min.", "BoltzTraP2, band interpolation and Boltzmann transport (42 atoms, 21 bands, 249 irreducible k-points): 6 s on 4 vCPUs (AMD EPYC).", "Together these used 2.6 vCPU-hours."]}}